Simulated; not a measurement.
{"formula": "ZrMnSi", "space_group": "Pnma", "property": "phonon spectrum", "method": {"name": "harmonic phonons by finite displacements in r²SCAN", "program": "The DFT code for the forces and phonopy 4.13 for the interpolation, with our own scripts for the force constants and sums", "known_error": "In our tests on crystals that r²SCAN makes magnetic metals, the highest optical frequency at Γ, without any longitudinal shift, was typically 4% from the measured one and at worst 19% (12 crystals), but it gave a stable ferromagnet (hcp Co) a large imaginary mode in two programs."}, "notes": ["The force constants are from frozen waves at 10 distinct wavevectors, on a superlattice that is at least 13 Å across.", "The electrons are smeared by 0.15 eV, which weakens any anomaly that comes from the Fermi surface.", "The sums over the modes are given whether or not the crystal survives to each temperature, and leave out anharmonicity, thermal expansion, the electrons' part and the spins' part.", "The k-points can move a metal's low modes far: in our tests a denser mesh raised one by half in one metal, and made a large imaginary one real in another.", "An instability that the Fermi surface causes between the calculated wavevectors could be missed, as could a weak one to a uniform strain.", "The Debye temperature is that of a Debye spectrum with the same mean frequency, and can lie far from the usual one, which rests on the sound waves.", "The dispersion's lines are in the reciprocal axes of the conventional cell, and run from Γ up to the wave that doubles the primitive cell. A point with * is interpolated, which is least sure for the lowest branches, and can make a real mode imaginary.", "Wavevectors q are in the reciprocal axes of the conventional cell.", "The remaining notes are on the crystal's structure and ground state.", "r²SCAN can give a metal moments that are too large, or that the real one lacks, and can choose the wrong order.", "r²SCAN's large moments on Mn made several metals' volumes over 5% too large in our tests."], "caution": "Some of these results are doubtful; see the notes after them.", "structure": {"cell": {"a": 6.556, "b": 3.859, "c": 7.702}, "sites": [["Zr", "4c", 0.0228, 0.25, 0.1773], ["Mn", "4c", 0.1459, 0.25, 0.5613], ["Si", "4c", 0.2712, 0.25, 0.8741]], "relaxed_in": "r²SCAN", "starting_structure": "a calculated one from the Materials Project"}, "values": {"has_imaginary_modes": false, "highest_frequency_cm-1": 388, "optical_frequencies_at_gamma_cm-1": [121, 145, 153, 156, 167, 168, 175, 180, 186, 188, 189, 192, 192, 192, 200, 208, 208, 217, 221, 232, 235, 294, 312, 329, 332, 341, 350, 356, 361, 370, 371, 379, 379], "frequencies_at_zone_boundary_cm-1": {"q = (0, 0, 1/2)": [82, 82, 90, 90, 127, 127, 164, 164, 173, 173, 180, 180, 186, 186, 191, 191, 200, 200, 201, 201, 221, 221, 227, 227, 321, 321, 324, 324, 344, 344, 358, 358, 369, 369, 380, 380], "q = (1/2, 0, 0)": [94, 94, 108, 108, 143, 143, 149, 149, 160, 160, 174, 174, 186, 186, 193, 193, 204, 204, 204, 204, 219, 219, 235, 235, 303, 303, 329, 329, 348, 348, 355, 355, 375, 375, 376, 376], "q = (1/2, 0, 1/2)": [122, 122, 124, 124, 131, 131, 133, 133, 165, 165, 175, 175, 193, 193, 196, 196, 197, 197, 199, 199, 215, 215, 225, 225, 320, 320, 324, 324, 348, 348, 353, 353, 375, 375, 376, 376], "q = (0, 1/2, 0)": [132, 132, 148, 148, 164, 164, 166, 166, 166, 166, 175, 175, 181, 181, 195, 195, 197, 197, 202, 202, 217, 217, 228, 228, 321, 321, 327, 327, 351, 351, 352, 352, 381, 381, 387, 387], "q = (1/2, 1/2, 1/2)": [135, 135, 135, 135, 164, 164, 164, 164, 175, 175, 175, 175, 181, 181, 181, 181, 209, 209, 209, 209, 221, 221, 221, 221, 327, 327, 327, 327, 346, 346, 346, 346, 383, 383, 383, 383], "q = (0, 1/2, 1/2)": [140, 140, 143, 143, 153, 153, 161, 161, 173, 173, 177, 177, 188, 188, 192, 192, 198, 198, 204, 204, 220, 220, 221, 221, 322, 322, 328, 328, 349, 349, 352, 352, 382, 382, 385, 385], "q = (1/2, 1/2, 0)": [142, 142, 142, 142, 154, 154, 154, 154, 173, 173, 173, 173, 187, 187, 187, 187, 205, 205, 205, 205, 226, 226, 226, 226, 326, 326, 326, 326, 346, 346, 346, 346, 384, 384, 384, 384]}, "dispersion_cm-1": {"(ζ, 0, 0)": {"ζ = 0": [0, 0, 0, 121, 145, 153, 156, 167, 168, 175, 180, 185, 188, 189, 191, 192, 193, 200, 208, 208, 217, 221, 232, 235, 294, 312, 329, 332, 341, 350, 356, 361, 370, 371, 379, 379], "ζ = 1/4*": [51, 58, 80, 120, 141, 148, 149, 150, 169, 175, 183, 183, 188, 189, 189, 194, 196, 202, 203, 207, 217, 219, 234, 235, 297, 310, 329, 331, 344, 350, 355, 359, 372, 373, 378, 378], "ζ = 1/2": [94, 94, 108, 108, 143, 143, 149, 149, 160, 160, 174, 174, 186, 186, 193, 193, 204, 204, 204, 204, 219, 219, 235, 235, 303, 303, 329, 329, 348, 348, 355, 355, 375, 375, 376, 376]}, "(0, ζ, 0)": {"ζ = 0": [0, 0, 0, 121, 145, 153, 156, 167, 168, 175, 180, 185, 188, 189, 191, 192, 193, 200, 208, 208, 217, 221, 232, 235, 294, 312, 329, 332, 341, 350, 356, 361, 370, 371, 379, 379], "ζ = 1/4*": [92, 94, 119, 131, 142, 150, 151, 161, 171, 171, 172, 186, 188, 189, 193, 196, 199, 203, 204, 206, 215, 221, 227, 234, 304, 320, 328, 329, 346, 351, 352, 357, 377, 381, 382, 382], "ζ = 1/2": [132, 132, 148, 148, 164, 164, 166, 166, 166, 166, 175, 175, 181, 181, 195, 195, 197, 197, 202, 202, 217, 217, 228, 228, 321, 321, 327, 327, 351, 351, 352, 352, 381, 381, 387, 387]}, "(0, 0, ζ)": {"ζ = 0": [0, 0, 0, 121, 145, 153, 156, 167, 168, 175, 180, 185, 188, 189, 191, 192, 193, 200, 208, 208, 217, 221, 232, 235, 294, 312, 329, 332, 341, 350, 356, 361, 370, 371, 379, 379], "ζ = 1/4*": [44, 47, 66, 114, 125, 147, 163, 171, 172, 174, 178, 183, 185, 186, 191, 193, 194, 196, 205, 206, 219, 222, 224, 235, 304, 317, 328, 330, 342, 347, 357, 360, 370, 370, 379, 379], "ζ = 1/2": [82, 82, 90, 90, 127, 127, 164, 164, 173, 173, 180, 180, 186, 186, 191, 191, 200, 200, 201, 201, 221, 221, 227, 227, 321, 321, 324, 324, 344, 344, 358, 358, 369, 369, 380, 380]}}, "density_of_states": {"bin_width_cm-1": 20, "percent_of_modes": [0, 0, 0, 1, 1, 3, 6, 8, 12, 15, 12, 8, 0, 0, 0, 3, 8, 11, 5, 6]}, "mean_frequency_cm-1": 234, "mean_frequency_by_element_cm-1": {"Zr": 176, "Mn": 207, "Si": 320}, "debye_temperature_of_the_mean_frequency_K": 449, "widest_gap_cm-1": 58, "branch_groups": [{"branches": 24, "range_cm-1": [0, 236], "kinetic_energy_percent": {"Zr": 48, "Mn": 44}}, {"branches": 4, "range_cm-1": [294, 332], "kinetic_energy_percent": {"Si": 83, "Mn": 12}}, {"branches": 4, "range_cm-1": [341, 361], "kinetic_energy_percent": {"Si": 83, "Mn": 13}}, {"branches": 4, "range_cm-1": [369, 388], "kinetic_energy_percent": {"Si": 86}}], "zero_point_energy_meV_per_atom": 43.6, "vibrational_free_energy_meV_per_atom": {"50 K": 43, "100 K": 42, "200 K": 30, "298 K": 8, "600 K": -99, "1000 K": -299}, "vibrational_entropy_J_per_K_mol_atoms": {"50 K": 1.0, "100 K": 5.9, "200 K": 16.8, "298 K": 25.2, "600 K": 41.6, "1000 K": 54.1}, "isochoric_heat_capacity_J_per_K_mol_atoms": {"50 K": 3.3, "100 K": 11.4, "200 K": 19.5, "298 K": 22.2, "600 K": 24.2, "1000 K": 24.7}, "isochoric_specific_heat_at_298_K_J_per_g_K": 0.382, "mean_on_site_force_constant_N_per_m": {"Zr": 181, "Mn": 151, "Si": 179}, "rms_displacement_along_one_axis_at_298_K_Å": {"Zr": 0.06, "Mn": 0.067, "Si": 0.067}, "rms_displacement_along_one_axis_at_0_K_Å": {"Zr": 0.034, "Mn": 0.04, "Si": 0.046}, "rms_displacement_by_axis_at_298_K_Å": {"Zr": {"a": 0.058, "b": 0.061, "c": 0.06}, "Mn": {"a": 0.068, "b": 0.069, "c": 0.063}, "Si": {"a": 0.066, "b": 0.062, "c": 0.072}}}, "ground_state": {"method": "r²SCAN", "program": "dft", "energy_above_hull_meV_per_atom": 0, "magnetic_order": "antiferromagnetic"}, "notes_on_the_results": {"notes": ["The zone's boundary is listed only where a wave doubles the cell. The softest mode there has 54% of its kinetic energy on Zr, 31% on Mn and 15% on Si, and moves the atoms mostly along a.", "It's calculated as a metal, without LO–TO splitting, so if the real crystal has a gap, the top of each band of modes may be too low.", "The forces are those of its calculated antiferromagnetic order at 0 K.", "The remaining notes are on the crystal's structure and ground state.", "Only estimates put some other structures of this formula higher, so one may still be lower. They rest partly on a stored DFT result in the DFT code's r²SCAN+rVV10, shifted by a fit to the scale of the DFT code's r²SCAN, and partly on a structure that a learned potential relaxed, and DFT didn't."]}, "run_times": {"this_property": ["r²SCAN single point, 69 runs (spin-polarised): from 36 s (12 atoms, 512 k-points) to 7.2 min (48 atoms, 128 k-points) on 16 vCPUs (AMD EPYC), summing to 3.6 h.", "phonopy, phonon spectrum and thermal properties from given force constants (12 atoms): 2 s on 4 vCPUs (AMD EPYC).", "phonopy, phonon density of states from given force constants (12 atoms): 1 s on 4 vCPUs (AMD EPYC).", "phonopy, phonon dispersion from given force constants (12 atoms): 1 s on 4 vCPUs (AMD EPYC).", "Together these used 58 vCPU-hours."]}}